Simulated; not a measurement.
{"formula": "Rb2ScPuS4", "space_group": "P2/m", "property": "effective masses", "method": {"name": "r²SCAN+rVV10 without spin–orbit coupling or phonons, as the bare bands' conductivity masses, averaged over each edge's carriers at 300 K", "program": "The DFT code and BoltzTraP2 26.3.1"}, "notes": ["A carrier's mass is the harmonic mean over directions.", "The distance to the next band is the least at one k-point, among the states within 0.1 eV of the edge.", "The moments are held in their order, which a real crystal may have lost at 300 K. Another order, even of nearly the same energy, can halve or double a heavy mass.", "Values are capped at 50 mₑ. A heavier mass is only rough, and the interpolation's noise can make it far too light.", "The magnetic cell is 4 times as large as the crystal's primitive cell. That folds the bands, so the next band can be the same one, brought from another wavevector.", "In reality an actinide's 5f bands are much changed by spin–orbit coupling and by correlation, which are left out, so the figures for any edge that is made of them are only a rough guide.", "The remaining notes are on the crystal's structure and ground state.", "A partly filled 5f shell has several states in r²SCAN, and a calculation can end in one that is up to 0.1 eV per atom above the lowest, with another gap and another ranking of the magnetic orders.", "r²SCAN puts the filled 5f levels of plutonium too high and the empty ones too low, so the real gap may be much wider than r²SCAN's.", "With spin–orbit coupling a gap in r²SCAN+rVV10 is usually too narrow, so it needn't be nearer the real one than the gap without.", "r²SCAN+rVV10 can choose the wrong magnetic order, or give one to a crystal that really has none."], "caution": "Some of these results are doubtful; see the notes after them.", "structure": {"cell": {"a": 6.959, "b": 3.984, "c": 7.9, "beta": 106.76}, "sites": [["Rb", "1a", 0, 0, 0], ["Rb", "1e", 0.5, 0.5, 0], ["Sc", "1f", 0, 0.5, 0.5], ["Pu", "1g", 0.5, 0, 0.5], ["S", "2m", 0.2141, 0, 0.6864], ["S", "2n", 0.2511, 0.5, 0.3077]], "relaxed_in": "r²SCAN+rVV10", "starting_structure": "a calculated one from the Alexandria database"}, "values": {"electron_mass_mₑ": 10, "electron_masses_by_direction_mₑ": {"along b": 5.6, "along a": 9.4, "normal to the ab plane": "over 50"}, "electron_density_of_states_mass_mₑ": 14, "effective_density_of_conduction_states_at_300_K_per_cm3": 1.3e+21, "distance_to_the_next_conduction_band_of_its_spin_eV": 0.0, "hole_mass_mₑ": 25, "hole_masses_by_direction_mₑ": {"along a": 12, "along b": 32, "normal to the ab plane": "over 50"}, "hole_density_of_states_mass_mₑ": 8.9, "effective_density_of_valence_states_at_300_K_per_cm3": 6.7e+20, "distance_to_the_next_valence_band_of_its_spin_eV": 0.0}, "ground_state": {"method": "r²SCAN+rVV10", "program": "dft", "energy_above_hull_meV_per_atom": 19, "magnetic_order": "antiferromagnetic"}, "notes_on_the_results": {"notes": ["Electrons: 5.58 mₑ along b, 9.36 along a and 730 normal to the ab plane, with a harmonic mean of 10.4. Their density-of-states mass, with all bands and valleys, is 13.7 mₑ. Two bands of one spin meet at the edge, to within 5 meV.", "Holes: 11.8 mₑ along a, 31.5 along b and 220 normal to the ab plane, with a harmonic mean of 24.8. Their density-of-states mass, with all bands and valleys, is 8.91 mₑ. At the edge's own wavevector, the next band of its spin lies 0.02 eV lower. Among the states within 0.1 eV of the edge, that vertical distance falls to zero.", "HSE06 puts a band edge in another valley, so the masses may differ from these.", "The gap of these bands, 0.87 eV, is well under HSE06's, 2.24, so their edges may be other states than the real ones, or have other shapes.", "The remaining notes are on the crystal's structure and ground state.", "The ground state's moments on plutonium are the spins alone, without the orbital moments that spin–orbit coupling brings. The real moments on plutonium, and their order, may be quite different, or they may vanish.", "The ground state's band edges weren't searched for again with spin–orbit coupling, so its gap with that may be too wide."], "on_the_method": {"known_error": "We have no test on magnets or on bands as narrow as its electrons' and holes', whose masses depend strongly on the functional, and whose real carriers often hop as small polarons."}}, "run_times": {"this_property": ["r²SCAN+rVV10 single point with band energies, 7 runs (32 atoms, 50 k-points, spin-polarised): from 79 s (bands at 23 k-points) to 11 min (bands at 160 k-points) on 16 vCPUs, summing to 45 min.", "BoltzTraP2, band interpolation and Boltzmann transport (32 atoms, 32 bands, 382 irreducible k-points): 5 s on 4 vCPUs (AMD EPYC).", "Together these used 12 vCPU-hours."]}}